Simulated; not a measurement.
{"formula": "Zr5AlSn3", "space_group": "P6_3/mcm", "property": "plasma frequency and Fermi velocity", "method": {"name": "r²SCAN", "program": "The DFT code and BoltzTraP2 26.3.1", "known_error": "In our tests on 28 metals, its plasma frequencies missed the measured ones by 13% in the median and were mostly too high, most of all in the magnets Fe and FeSn, at 1.7 and 2.6 times the measured."}, "notes": ["BoltzTraP2 interpolated the bands from 768 irreducible k-points. The sums over the Fermi surface are at 300 K, without spin–orbit coupling. The plasma frequency is Drude's, unscreened. All electrons are taken to have one mean free path λ, which isn't calculated. Correlations that make electrons heavier are left out."], "values": {"plasma_frequency_eV": 2.65, "rms_fermi_velocity_1e5_m_per_s": 2.95, "resistivity_times_mean_free_path_1e-16_ohm_m2": 23.2, "lowest_plasma_frequency_eV": 1.92, "highest_plasma_frequency_eV": 3.69, "resistivity_times_mean_free_path_along_best_axis_1e-16_ohm_m2": 13.4, "resistivity_times_mean_free_path_along_worst_axis_1e-16_ohm_m2": 36.6}, "structure": {"cell": {"a": 8.712, "c": 5.895}, "sites": [["Zr", "4d", "1/3", "2/3", 0], ["Zr", "6g", 0.2692, 0, 0.25], ["Al", "2b", 0, 0, 0], ["Sn", "6g", 0.6141, 0, 0.25]], "relaxed_in": "r²SCAN", "starting_structure": "a measured one from the Crystallography Open Database"}, "ground_state": {"method": "r²SCAN", "program": "dft", "energy_above_hull_meV_per_atom": 0, "magnetic_order": "none"}, "notes_on_the_results": {"notes": ["The plasma frequency is 1.92 eV in the ab plane and 3.69 along c, with a root mean square of 2.65.", "The resistivity times λ is 36.6 × 10⁻¹⁶ Ω m² in the ab plane and 13.4 along c, with a harmonic mean of 23.2."]}, "run_times": {"this_property": ["r²SCAN single point with band energies, 9 runs (18 atoms, 175 k-points): from 7 s (bands at 30 k-points) to 72 s (bands at 768 k-points) on 16 vCPUs (AMD EPYC), summing to 4.8 min.", "BoltzTraP2, band interpolation and Boltzmann transport, 5 runs (18 atoms): from 3 s (8 bands, 60 irreducible k-points) to 7 s (9 bands, 768 irreducible k-points) on 4 vCPUs (AMD EPYC), summing to 22 s.", "Together these used 78 vCPU-minutes."]}}